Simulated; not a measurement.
{"property": "hyperfine couplings of a paramagnetic defect, as ESR and ENDOR would see them", "host": "β-Si₃N₄", "formula": "Si3N4", "defect": "an interstitial Si", "symbol": "Si_i", "charge": 3, "spin_S": "1/2", "method": "Every coupling is calculated by DFT, and not measured, in the plane-wave PAW program VASP 6.6.1 (a patched build), with the tensors as in Szász, Hornos, Marsman and Gali (Phys. Rev. B 88, 075202). Each is under its method's name: the screened hybrid HSE06; DD-PBE0, an unscreened hybrid with a share of 1/ε∞ = 0.248 of exact exchange (with ε∞ from r²SCAN in our DFT code); the meta-GGA r²SCAN; or the GGA PBEsol. With less exact exchange a trapped carrier tends to spread further. The cell has 168 sites, on r²SCAN's lattice from our DFT code, with the Γ point alone, a cutoff of 400 eV and the PAW files N and Si_GW. The starting structure and the spin came from an earlier search over sites, shapes and spins, in r²SCAN and HSE06 in our DFT code. HSE06 relaxed it at that spin, aiming at forces under 0.05 eV/Å. Each method was then made self-consistent at that one structure and spin, from HSE06's orbitals. The contact term includes VASP's perturbative term for the core's polarisation at N, which VASP finds with a GGA's potential in every method. It leaves out the frozen core's polarisation at Si. The calculation is scalar-relativistic, with no spin–orbit coupling, and so has no g shift and no orbital term. It has no vibrations either. Nuclear spins, moments and abundances are from EasySpin's table, after Stone (IAEA INDC(NDS)-0658 and 0650).", "lab_check": "For nuclei other than transition-metal guests' own, the method passed its check against 73 measured couplings of 45 centres: HSE06's median error in a coupling's size was 7%, with 65 within 30%. DD-PBE0's was 7%, r²SCAN's 10% and PBEsol's 19%. HSE06's median error in 16 measured quadrupole couplings' sizes was 8%, and 58 of 71 centres had the point group of their source's model. Signs weren't checked, and many of the measured values were read from abstracts or from others' tables. Another 8 measured centres have no finished calculation.", "known_error": "In tests in HSE06 on a few centres, the largest coupling of the atom with the most spin changed by up to 7% in a cell twice as large (5 centres, in SiC, AlN, Si₃N₄ and HfO₂), by up to 3% with a higher cutoff and finer grids (9 centres), and by under 1% when relaxed further (10). In the first two of those tests, weaker couplings changed by up to 11% and 6%. All of those were at the Γ point. For five more centres in smaller cells of InGaZnO₄, In₂O₃ and ZnO, three of them at a mean-value point, the higher cutoff and finer grids changed none by over 4%. In narrower gaps the spin reaches further, and the errors are larger: for Se⁺ in Si, in PBEsol, 512 sites on a mesh changed the nearest Si's coupling by about 20%, and a weaker one by over a factor of two. Each PAW file was tested on a few small radicals or free ions, against all-electron X2C in PySCF in the same functional, with the coupling's operator by our own code. Each isotope below has VASP's error in a for the worst test with s-like spin, and for the worst with pure p or d spin, whose a comes from polarisation alone, where there was such a test. Those errors are percentages of the all-electron HSE06 value, and a positive one lies on the side away from zero. With p or d spin, much of r²SCAN's and PBEsol's difference from HSE06 in a is this error in the core's treatment, so b and the atoms' spins compare the functionals more fairly. The field gradients weren't tested in that way. Quadrupole couplings of B, Zn, Ga, Ge and In may be somewhat off. Searching 47 defects again, with three times the random moves, found a state that was over 0.1 eV lower at 5 of their 154 stable charges (3%), all in oxides.", "definitions": "Couplings are for H = S·A·I, with the state's whole spin S, and include the sign of the isotope's magnetic moment. The isotropic part a is the contact term. The axial part b is half of the dipolar principal value of largest size, so an axial tensor has a + 2b along its axis and a − b across it. At g = 2, 28.0 MHz splits a line by 1 mT. Vzz is the electric field gradient's principal value of largest size, and η is |Vxx − Vyy|/|Vzz|. In the methods other than HSE06, b and Vzz are from the principal values whose axes lie nearest to HSE06's. An atom's spin is the net spin, in electrons, of all the space that is nearer to it than to any other atom, so a vacancy's is shared among its neighbours. The parts by angular momentum are those within its PAW sphere, which misses much of a diffuse orbital and can take in some of a neighbour's. Places are in Å from the defect's middle. They and the axes are in the Cartesian frame of the primitive cell below. A small v is a vacancy.", "structure_in_HSE06": {"in_words": "One Si lies between the sites, with 4 N at 1.64 to 1.81 Å and 2 Si at 2.44 to 2.46 Å. One Si lies between the sites, with 3 N at 1.74 to 1.93 Å and 1 Si at 2.46 Å. A 4-fold site of Si is empty, 1.05 Å from the Si and 1.70 Å from the Si. Those two atoms are 2.46 Å apart. A host's atom between the sites, with an empty site beside it, has sometimes just swung aside, with its bonds whole.", "atoms_as_element_x_y_z_spin": ["Si 1.12 0.04 0.00 0.00", "Si -1.31 0.38 0.00 0.57", "N 1.73 -1.49 0.00 0.00", "N 0.08 0.58 -1.33 0.02", "N 0.08 0.57 1.33 0.02", "N -1.34 -1.36 0.00 0.14", "N 2.73 0.86 0.00 0.00", "N -0.92 2.64 0.00 0.12"]}, "spin_on_all_atoms_by_element": {"HSE06": {"N": 0.42, "Si": 0.58}, "DD-PBE0": {"N": 0.42, "Si": 0.58}, "r²SCAN": {"N": 0.42, "Si": 0.58}, "PBEsol": {"N": 0.44, "Si": 0.56}}, "isotopes": {"²⁹Si": {"I": "1/2", "γ/2π_MHz/T": -8.465, "natural_abundance_percent": 4.6832, "tests_on_radicals": {"with s-like spin": {"all_electron_a_in_HSE06_MHz": -416, "VASP's_error_percent": {"HSE06": 1, "r²SCAN": -5, "PBEsol": 2}}, "with pure p spin": {"all_electron_a_in_HSE06_MHz": -145, "VASP's_error_percent": {"HSE06": 3, "r²SCAN": -15, "PBEsol": 8}}, "VASP's_error_in_b_in_HSE06_percent": -1}}, "¹⁴N": {"I": "1", "γ/2π_MHz/T": 3.078, "Q_barn": 0.02044, "natural_abundance_percent": 99.632, "tests_on_radicals": {"with s-like spin": {"all_electron_a_in_HSE06_MHz": 127, "VASP's_error_percent": {"HSE06": 2, "r²SCAN": 13, "PBEsol": 5}}, "with pure p spin": {"all_electron_a_in_HSE06_MHz": 26.2, "VASP's_error_percent": {"HSE06": 6, "r²SCAN": 67, "PBEsol": 22}}, "VASP's_error_in_b_in_HSE06_percent": 3}}}, "about_the_shells": "No symmetry was imposed on the runs. The approximate point group has those of the crystal's operations that keep the nearby atoms within 0.07 Å (0.2 Å in a flexible network, if its bonds match), and the main spins and their couplings within 15%, in HSE06 or on a mesh if one was run. Spins and tensors are averaged over it, since the supercell and its k-point often have less symmetry than the defect. Where they split like nuclei by more than that, the group found is too low. A shell is the nuclei of one element that lie about as far from the defect's middle and whose principal values match within about 5% of the largest, by symmetry or by chance. Its values are their mean, and its place, neighbours and axis are those of one of them. Only the defect's own atoms, those with the most spin and the most strongly coupled are given, and none that lies nearly as close to the defect's image in the next cell. The values are for one frozen structure, whose spin can be gathered on fewer atoms than ESR finds. A real centre that hops or tunnels between like distortions shows their average, and one on another of the host's sites may differ.", "approximate_point_group": "Cs", "shells": [{"nucleus": "²⁹Si", "count": 1, "role": "the defect's own and the one with the most spin in HSE06", "place_Å": "-1.31 0.38 0.00", "neighbours": "3 N at 1.74 to 1.93 Å and 1 Si at 2.46 Å", "spin_on_each_atom": {"HSE06": 0.566, "DD-PBE0": 0.566, "r²SCAN": 0.567, "PBEsol": 0.528}, "spin_in_its_sphere_in_HSE06": {"s": 0.148, "p": 0.142, "d": 0.009}, "isotropic_a_MHz": {"HSE06": -1377, "DD-PBE0": -1379, "r²SCAN": -1383, "PBEsol": -1286}, "axial_b_MHz": {"HSE06": -49.3, "DD-PBE0": -49.3, "r²SCAN": -48.8, "PBEsol": -43.2}, "principal_values_in_HSE06_MHz": [-1475, -1332, -1322], "axis_of_b_in_HSE06": "0.84 -0.54 0.00"}, {"nucleus": "²⁹Si", "count": 1, "role": "the defect's own", "place_Å": "1.12 0.04 0.00", "from_the_nearest_atom_with_the_most_spin_Å": 2.46, "neighbours": "4 N at 1.64 to 1.81 Å and 2 Si at 2.44 to 2.46 Å", "spin_on_each_atom": {"HSE06": 0.004, "DD-PBE0": 0.004, "r²SCAN": 0.004, "PBEsol": 0.005}, "spin_in_its_sphere_in_HSE06": {"d": 0.002}, "isotropic_a_MHz": {"HSE06": -3.52, "DD-PBE0": -3.53, "r²SCAN": -4.66, "PBEsol": -5.86}, "axial_b_MHz": {"HSE06": 0.23, "DD-PBE0": 0.23, "r²SCAN": 0.21, "PBEsol": 0.27}, "principal_values_in_HSE06_MHz": [-3.89, -3.62, -3.05], "axis_of_b_in_HSE06": "0.00 0.00 1.00"}, {"nucleus": "¹⁴N", "count": 1, "place_Å": "-0.92 2.64 0.00", "from_the_nearest_atom_with_the_most_spin_Å": 2.29, "neighbours": "3 Si at 1.76 to 1.80 Å", "spin_on_each_atom": {"HSE06": 0.125, "DD-PBE0": 0.125, "r²SCAN": 0.125, "PBEsol": 0.122}, "spin_in_its_sphere_in_HSE06": {"s": 0.008, "p": 0.084}, "isotropic_a_MHz": {"HSE06": 20.0, "DD-PBE0": 19.9, "r²SCAN": 23.1, "PBEsol": 16.1}, "core's_part_of_a_in_HSE06_MHz": -6.42, "axial_b_MHz": {"HSE06": 6.7, "DD-PBE0": 6.71, "r²SCAN": 6.85, "PBEsol": 6.28}, "principal_values_in_HSE06_MHz": [33.4, 13.3, 13.2], "axis_of_b_in_HSE06": "0.46 0.89 0.00", "quadrupole_coupling_eQVzz/h_MHz": {"HSE06": 0.63, "DD-PBE0": 0.64, "r²SCAN": 0.61, "PBEsol": 0.58}, "η_in_HSE06": 0.99}, {"nucleus": "¹⁴N", "count": 1, "place_Å": "-1.34 -1.36 0.00", "from_the_nearest_atom_with_the_most_spin_Å": 1.74, "neighbours": "3 Si at 1.74 to 1.76 Å", "spin_on_each_atom": {"HSE06": 0.143, "DD-PBE0": 0.143, "r²SCAN": 0.141, "PBEsol": 0.143}, "spin_in_its_sphere_in_HSE06": {"s": 0.006, "p": 0.103}, "isotropic_a_MHz": {"HSE06": 10.6, "DD-PBE0": 10.5, "r²SCAN": 13.8, "PBEsol": 8.45}, "core's_part_of_a_in_HSE06_MHz": -8.13, "axial_b_MHz": {"HSE06": 8.27, "DD-PBE0": 8.27, "r²SCAN": 8.23, "PBEsol": 7.85}, "principal_values_in_HSE06_MHz": [27.1, 2.42, 2.19], "axis_of_b_in_HSE06": "-0.58 0.82 0.00", "quadrupole_coupling_eQVzz/h_MHz": {"HSE06": -1.7, "DD-PBE0": -1.71, "r²SCAN": -1.69, "PBEsol": -1.51}, "η_in_HSE06": 0.2}, {"nucleus": "¹⁴N", "count": 1, "place_Å": "-4.63 0.92 0.00", "from_the_nearest_atom_with_the_most_spin_Å": 3.36, "neighbours": "3 Si at 1.74 Å", "spin_on_each_atom": {"HSE06": 0.038, "DD-PBE0": 0.038, "r²SCAN": 0.04, "PBEsol": 0.044}, "spin_in_its_sphere_in_HSE06": {"s": 0.001, "p": 0.021}, "isotropic_a_MHz": {"HSE06": 2.89, "DD-PBE0": 2.86, "r²SCAN": 3.68, "PBEsol": 2.15}, "core's_part_of_a_in_HSE06_MHz": -1.65, "axial_b_MHz": {"HSE06": 1.79, "DD-PBE0": 1.8, "r²SCAN": 1.97, "PBEsol": 1.99}, "principal_values_in_HSE06_MHz": [6.48, 1.1, 1.09], "axis_of_b_in_HSE06": "1.00 -0.01 0.00", "quadrupole_coupling_eQVzz/h_MHz": {"HSE06": -2.14, "DD-PBE0": -2.15, "r²SCAN": -2.09, "PBEsol": -1.93}, "η_in_HSE06": 0.12}, {"nucleus": "¹⁴N", "count": 2, "place_Å": "0.08 0.57 1.33", "from_the_nearest_atom_with_the_most_spin_Å": 1.93, "neighbours": "4 Si at 1.77 to 1.93 Å", "spin_on_each_atom": {"HSE06": 0.024, "DD-PBE0": 0.024, "r²SCAN": 0.022, "PBEsol": 0.025}, "spin_in_its_sphere_in_HSE06": {"s": 0.001, "p": 0.014}, "isotropic_a_MHz": {"HSE06": 3.31, "DD-PBE0": 3.3, "r²SCAN": 3.98, "PBEsol": 3.36}, "core's_part_of_a_in_HSE06_MHz": -1.09, "axial_b_MHz": {"HSE06": 1.35, "DD-PBE0": 1.35, "r²SCAN": 1.31, "PBEsol": 1.3}, "principal_values_in_HSE06_MHz": [6.01, 2.02, 1.92], "axis_of_b_in_HSE06": "0.96 0.18 0.20", "quadrupole_coupling_eQVzz/h_MHz": {"HSE06": 0.73, "DD-PBE0": 0.74, "r²SCAN": 0.73, "PBEsol": 0.7}, "η_in_HSE06": 0.61}, {"nucleus": "¹⁴N", "count": 1, "place_Å": "2.73 0.86 0.00", "from_the_nearest_atom_with_the_most_spin_Å": 4.07, "neighbours": "4 Si at 1.81 to 1.90 Å", "spin_on_each_atom": {"HSE06": 0.003, "DD-PBE0": 0.003, "r²SCAN": 0.004, "PBEsol": 0.004}, "spin_in_its_sphere_in_HSE06": {"p": 0.002}, "isotropic_a_MHz": {"HSE06": 1.09, "DD-PBE0": 1.09, "r²SCAN": 1.21, "PBEsol": 1.28}, "core's_part_of_a_in_HSE06_MHz": -0.16, "axial_b_MHz": {"HSE06": 0.23, "DD-PBE0": 0.23, "r²SCAN": 0.24, "PBEsol": 0.24}, "principal_values_in_HSE06_MHz": [1.56, 0.88, 0.83], "axis_of_b_in_HSE06": "0.99 0.17 0.00", "quadrupole_coupling_eQVzz/h_MHz": {"HSE06": -0.68, "DD-PBE0": -0.69, "r²SCAN": -0.68, "PBEsol": -0.66}, "η_in_HSE06": 0.52}], "agreement_between_methods": {"about": "Each is against HSE06. The overlap is 1 − Σ|s − s′|/Σ(|s| + |s′|) over all atoms, and is 1 where their spins are the same. The counts and the mean are over the shells above that have a principal value of 5 MHz or more in HSE06, and the mean is of the changes' sizes, in the principal value whose axis lies nearest to that of HSE06's largest. DD-PBE0 has nearly HSE06's share of exact exchange in this host, so their agreement is little test.", "DD-PBE0": {"overlap_of_the_atoms'_spins": 1.0, "shells_with_the_same_sign_of_a": "5 of 5", "same_strongest_shell": true, "mean_change_in_the_largest_principal_value_percent": 0}, "r²SCAN": {"overlap_of_the_atoms'_spins": 0.99, "shells_with_the_same_sign_of_a": "5 of 5", "same_strongest_shell": true, "mean_change_in_the_largest_principal_value_percent": 10}, "PBEsol": {"overlap_of_the_atoms'_spins": 0.96, "shells_with_the_same_sign_of_a": "5 of 5", "same_strongest_shell": true, "mean_change_in_the_largest_principal_value_percent": 8}}, "host_crystal": {"space_group": "P6_3/m", "primitive_cell_Å": ["0.0000 0.0000 -2.9061", "3.8027 -6.5865 0.0000", "-7.6055 0.0000 0.0000"], "supercell_matrix": [[0, 2, 1], [0, 1, -1], [-4, -1, 0]], "nearest_image_Å": 13.2}, "run_times": ["a rough start in PBEsol or PBEsol+U, an HSE06 relaxation, and the couplings in HSE06 and then in the three other methods, in VASP (169 atoms): 4,497 s on 16 vCPUs (AMD EPYC)."]}